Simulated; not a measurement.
{"film": "amorphous InGaZnO₄", "defect": "one added H", "method": "Plane-wave PAW DFT in VASP 6.6.1, with the potentials In_d, Ga_d_GW, Zn, O and H, at 450 eV, in a periodic amorphous cell of about 72 metal atoms, made self-consistent at the one k-point (¼, ¼, ¼). Each run begins with a rough one in PBEsol, which in a charged cell gives a BRMIX warning, as it starts from neutral atoms. Every run is a single point at a structure that r²SCAN relaxed in our DFT code, in a cell that a learned potential had quenched. A defect's structure is a minimum from a search about one site. It needn't be the lowest there, nor its charge the stable one. The cell has one defect for about 100 O, and a uniform background cancels any charge. Its O are matched to the perfect film's by the least movement, which also names any vacant site, and a distance from the defect is from the nearest of that site and its H. r²SCAN and LAK are meta-GGAs, and HSE06 is a screened hybrid. A quadrupole coupling, as NMR sees it, is C_Q = eQV_zz/h, where V_zz is the largest principal value in size of the electric field gradient at the nucleus, with the atoms at rest and no spin. η is that tensor's asymmetry, from 0 to 1, and near 1 the sign of C_Q means little. Q is 2.85783 for ²H, −25.58 for ¹⁷O, 772 for ¹¹⁵In, 107 for ⁷¹Ga and 122 for ⁶⁷Zn, in mb (Pyykkö, Mol. Phys. 116, 1328, 2018), the last good to 8%. The cores are frozen, so their polarisation is left out. The atoms described are any H, any hydroxyl's O, the nearest metal to any H on metal and, where electrons are trapped, the nearby metal or pair of metals whose spheres gain most s electrons in r²SCAN. Beside an H, those must also match the metals that hold the electrons in our DFT code. If that leaves no O or no metal, the most changed one is added, which is that within 4 Å whose 1s level the defect moves most, up or down. In, Ga and Zn count as bonded to O within 2.65, 2.35 and 2.5 Å, and to H within 2.45, 2.2 and 2.25, and H to O within 1.3.", "film's_making": "The film is modelled by 8 cubic, periodic and stoichiometric cells of 168 atoms, with no surface and no hydrogen of their own. A learned potential cooled each from a melt, at 10 K/ps from 1,900 to 700 K, at no pressure. r²SCAN relaxed the cells to zero pressure, though a cube keeps a shear stress of about 1 GPa, and aged them: it put a vacancy (neutral, and +2) or a proton at each O, or a hydride beside each metal atom, relaxed, undid that and relaxed again, and kept any form that was over 0.04 eV lower with no O–O or metal–metal bond. A wider search can still find lower ones. A sputtered or ALD film isn't made so, and its structure may differ.", "known_errors": "Against PySCF's r²SCAN with all electrons in 11 small molecules, the gradients at In, Ga and Zn were on average 10 to 12% too small with the usual potentials, and 2 to 4% with semicore ones, which free the next s and p shells. With either they were about 4% too small at O, and 3% too large at H. In four cells of amorphous InGaZnO₄, semicore potentials raised In's by 10%, Ga's by 9% and Zn's by 4%. No value here is corrected for that. In five defects' cells with the usual potentials, a cutoff of 600 eV or four k-points moved an element's in r²SCAN by under 1% on average. No larger cell was tried, and no second code has repeated a film.", "lab_check": "Against seven measured couplings of Zn, Ga and O in crystalline oxides and hydroxides, r²SCAN's median miss was 20%, which misses our bar of 15%, LAK's 20% and HSE06's 18%. r²SCAN's were 20 to 26% too small at three Ga, 43% at the one Zn, and up to 17% too large at three O. With semicore potentials, which we tried afterwards, its median miss was 18%. We found none at In or H, or in a film.", "series": "Quadrupole couplings: added H atoms in amorphous InGaZnO₄", "cell": {"name": "cell 2, site 148", "atoms_with_no_defect": "In24 Ga24 Zn24 O96", "side_Å": 12.93, "film's_density_g/cm³": 5.84}, "charge": "−1", "hydrogen_is": "a hydroxyl", "atoms_within_4_Å_of_the_defect_or_described_below,_by_their_numbers_in_this_cell,_xyz_in_Å": "H 168: 0.00 0.00 0.00; O 142: -0.65 -0.71 -0.11; Zn 70: -0.03 -1.42 1.93; O 106: 0.76 0.29 2.34; Zn 56: 0.32 -2.15 -1.26; O 115: -1.46 1.68 1.26; In 5: -2.50 0.53 -0.05; O 150: 0.92 -2.63 0.62; O 148: -1.71 1.29 -1.91; O 93: 0.55 2.73 -0.86; Zn 53: 0.12 2.67 1.26; O 85: 2.75 0.09 -1.19; O 131: 0.71 -1.19 -2.93; Ga 24: -0.21 2.23 -2.60; In 21: 2.52 2.19 -0.96; Ga 34: 2.45 1.06 2.41; In 13: -1.61 -0.49 -3.20; Ga 30: 2.23 -0.10 -2.91; O 124: -3.56 -1.31 0.13; O 81: -1.59 -2.78 2.15; O 129: 1.65 1.68 -3.18; In 18: -2.80 -2.65 -1.79", "about_this_form": ["Its H is bonded as at charge +1, and metals nearby trap the two further electrons. Except in Ga-rich films with no In, such forms nearly always lie over their site's form at +1 in HSE06, even with the Fermi level at the conduction edge."], "nuclei": [{"nucleus": "²H of atom 168", "is": "a hydroxyl's H", "neighbours_(and_how_many_O_each_metal_has)": "nearest O at 0.969 and 2.47 Å; its O has Zn at 2.08 Å (4 O), In at 2.22 Å (6 O), Zn at 2.26 Å (5 O)", "C_Q_MHz": {"r²SCAN": 0.296, "LAK": 0.296, "HSE06": 0.298}, "η": {"r²SCAN": 0.04, "LAK": 0.04, "HSE06": 0.04}}, {"nucleus": "¹⁷O of atom 142", "is": "a hydroxyl's O", "neighbours_(and_how_many_O_each_metal_has)": "Zn at 2.08 Å (4 O), In at 2.22 Å (6 O), Zn at 2.26 Å (5 O); H at 0.969 Å", "from_the_defect_Å": 0.97, "in_the_perfect_film": "Zn at 2.02 Å (4 O), In at 2.13 Å (5 O), In at 2.14 Å (6 O), In at 2.27 Å (6 O)", "moved_from_there_Å": 1.72, "in_the_perfect_film_in_r²SCAN": {"C_Q_MHz": 0.63, "η": 0.48}, "C_Q_MHz": {"r²SCAN": -6.64, "LAK": -7.03, "HSE06": -6.6}, "η": {"r²SCAN": 0.56, "LAK": 0.5, "HSE06": 0.57}}, {"nucleus": "¹¹⁵In of atom 18", "is": "a metal with a share of the trapped electrons", "neighbours": "O at 2.11, 2.18, 2.18 and 2.46 Å; nearest metal In at 2.84 Å", "from_the_defect_Å": 4.25, "in_the_perfect_film": "O at 2.06, 2.07, 2.13, 2.13 and 2.28 Å; nearest metal Ga at 3.11 Å", "moved_from_there_Å": 0.42, "s_electrons_gained_in_r²SCAN": 0.13, "in_the_perfect_film_in_r²SCAN": {"C_Q_MHz": 184, "η": 0.9}, "C_Q_MHz": {"r²SCAN": -219, "LAK": -235, "HSE06": -237}, "η": {"r²SCAN": 0.48, "LAK": 0.44, "HSE06": 0.47}}, {"nucleus": "¹¹⁵In of atom 13", "is": "a metal with a share of the trapped electrons", "neighbours": "O at 2.13, 2.15, 2.21, 2.40 and 2.43 Å; nearest metal In at 2.84 Å", "from_the_defect_Å": 3.62, "in_the_perfect_film": "O at 2.09, 2.13, 2.14, 2.23, 2.25 and 2.29 Å; nearest metal Ga at 2.98 Å", "moved_from_there_Å": 0.32, "s_electrons_gained_in_r²SCAN": 0.09, "in_the_perfect_film_in_r²SCAN": {"C_Q_MHz": 185, "η": 0.18}, "C_Q_MHz": {"r²SCAN": 188, "LAK": 194, "HSE06": 202}, "η": {"r²SCAN": 0.53, "LAK": 0.44, "HSE06": 0.49}}], "other_atoms_within_4_Å": {"columns": "the atom (and its neighbours), its distance from the defect in Å, C_Q in MHz in the perfect film in r²SCAN, the same here in r²SCAN, LAK and HSE06, and η here in r²SCAN", "rows": ["Zn 70 (5 O, was 4 O) 2.40 -17.5 23.3 23.9 23.6 0.88", "O 106 (InGaZn) 2.47 3.46 4.50 4.30 4.66 0.42", "Zn 56 (4 O) 2.51 -19.4 31.8 32.3 31.8 0.36", "O 115 (InGaZn, was InGaZn2) 2.56 -2.08 5.40 4.99 5.65 0.25", "In 5 (6 O) 2.56 114 -201 -200 -213 0.10", "O 150 (InGaZn2) 2.85 -2.41 -2.44 -2.31 -2.59 0.75", "O 148 (In2GaZn) 2.87 -3.85 -3.53 -3.39 -3.69 0.84", "O 93 (In2GaZn) 2.92 2.00 2.76 -2.57 2.93 0.96", "Zn 53 (4 O) 2.95 20.0 32.0 32.3 32.4 0.70", "O 85 (In2Ga) 3.00 3.72 3.86 3.52 4.13 0.63", "O 131 (In2GaZn) 3.24 1.75 -2.42 -2.25 2.57 0.98", "Ga 24 (5 O) 3.43 -10.0 9.1 9.3 9.5 0.90", "In 21 (5 O) 3.48 -202 205 203 216 0.74", "Ga 34 (5 O, was 4 O) 3.60 -16.5 -11.3 -11.4 -11.8 1.00", "Ga 30 (4 O) 3.67 -16.4 -17.2 -17.2 -18.0 0.08", "O 124 (In3Ga) 3.80 3.12 3.70 3.57 3.83 0.81", "O 81 (In2GaZn) 3.86 2.31 -2.03 -1.92 -2.10 0.84", "O 129 (In3Ga2) 3.95 2.49 2.75 2.69 2.78 0.93"]}, "run_times": ["r²SCAN ground state, with core levels and field gradients, in VASP, 2 runs (168 to 169 atoms): 645 to 1,333 s each on 16 vCPUs (AMD EPYC).", "LAK ground state, with core levels and field gradients, in VASP (169 atoms): 947 s on 16 vCPUs (AMD EPYC).", "HSE06 ground state, with core levels and field gradients, in VASP (169 atoms): 3,253 s on 16 vCPUs (Intel Xeon)."]}